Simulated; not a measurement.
{"formula": "BaLa2Co3O9", "space_group": "Cm", "property": "Bader charges", "method": {"name": "r²SCAN+U (U = 2.3 eV on Co), with Bader's analysis of the density", "program": "our DFT code", "known_error": "In our tests on over 100 crystals, our DFT code's and VASP's mean charges of an element differed by 0.01 e in the median, and by about 0.3 e at most, in perchlorates, where our DFT code's match a calculation with all the electrons."}, "notes": ["Sites are numbered by element in the order of the structure's list, and are given only where an element's atoms differ by 0.05 e or more.", "A Bader charge is not an oxidation state: in a salt it's usually smaller, and in an alloy it also counts how the atoms share the space.", "Our own script averages the atoms' charges, and gives any maximum of the density on a bond between two like atoms of a non-metal or metalloid to those atoms.", "Electrons between the atoms, as in an electride, count as an atom's unless the density has a maximum there.", "The remaining notes are on the crystal's structure and ground state.", "r²SCAN+U can choose the wrong magnetic order, or give one to a crystal that really has none."], "caution": "The crystal's structure or ground state is in some doubt; see the notes after the results.", "values": {"mean_charges_e": {"Ba": 1.57, "La": 2.18, "Co": 1.66, "O": -1.21}, "charges_of_unlike_sites_e": {"Co1": 1.71, "Co2": 1.59, "Co3": 1.64, "Co4": 1.73, "Co5": 1.72, "Co6": 1.57, "O1": -1.19, "O2": -1.2, "O3": -1.21, "O4": -1.17, "O5": -1.2, "O6": -1.22, "O7": -1.22, "O8": -1.25, "O9": -1.21, "O10": -1.21, "O11": -1.21, "O12": -1.21}, "mean_basin_volumes_Å3": {"Ba": 19.5, "La": 17.4, "Co": 7.1, "O": 11.2}}, "structure": {"cell": {"a": 9.522, "b": 5.529, "c": 13.389, "beta": 90.98}, "sites": [["Ba", "2a", 0, 0, 0], ["Ba", "2a", 0.0063, 0, 0.5019], ["La", "2a", 0.3367, 0, 0.6709], ["La", "2a", 0.3349, 0, 0.169], ["La", "2a", 0.6636, 0, 0.8331], ["La", "2a", 0.6781, 0, 0.3336], ["Co", "2a", 0.0081, 0, 0.2514], ["Co", "2a", 0.3336, 0, 0.9184], ["Co", "2a", 0.3382, 0, 0.4186], ["Co", "2a", 0.6681, 0, 0.5832], ["Co", "2a", 0.6698, 0, 0.0839], ["Co", "2a", 0.9995, 0, 0.7515], ["O", "2a", 0.1644, 0, 0.3407], ["O", "2a", 0.1821, 0, 0.8216], ["O", "2a", 0.4855, 0, 0.0144], ["O", "2a", 0.5232, 0, 0.4883], ["O", "2a", 0.8159, 0, 0.6788], ["O", "2a", 0.8511, 0, 0.168], ["O", "4b", 0.0723, 0.2594, 0.6698], ["O", "4b", 0.1088, 0.2566, 0.1778], ["O", "4b", 0.2423, 0.2534, -0.0047], ["O", "4b", 0.2691, 0.2381, 0.5059], ["O", "4b", 0.4253, 0.2392, 0.8333], ["O", "4b", 0.4031, 0.2359, 0.3283]], "relaxed_in": "r²SCAN+U (U = 2.3 eV on Co)", "starting_structure": "a calculated one from the Materials Project"}, "ground_state": {"method": "r²SCAN+U", "program": "our DFT code", "energy_above_hull_meV_per_atom": 50, "magnetic_order": "antiferromagnetic", "kind_of_order_is_decided_in_this_method": false}, "notes_on_the_results": {"notes": ["The remaining notes are on the crystal's structure and ground state.", "Started from a learned potential's guess instead, DFT relaxes the crystal into another form, with space group Cc and 11.75 Å³ per atom, which is 5 meV per atom lower.", "Another structure of this formula, one from the Materials Project in space group C2/m, lies 7 meV per atom below the crystal.", "The magnetic order is undecided, since the lowest states are too close to rank with confidence.", "The crystal comes out as a metal with its U, which suits insulators: a U favours moments, and an order of charges or orbitals that would open a gap can be missed."]}, "run_times": {"this_property": ["Our DFT code, r²SCAN+U single point with Bader charges (60 atoms, 144 k-points, spin-polarised): 23 min on 32 vCPUs (Intel Xeon)."]}}